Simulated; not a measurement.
{"step": "SiHCl3* → SiCl3* + H*", "covered_by": "Si*, 21 in the cell, or 13.7 a nm²", "face": "NbSi₂(10-12)", "about": "Part of a network of reactions for the thermal atomic layer deposition of NbSi2 on itself. The slab was cut from the crystal at rev-vdW-DF2's lattice (a = 4.810, c = 6.607 Å), and is 7.6 Å thick, with its lowest 52% of atoms held and Si outermost. In rev-vdW-DF2 it had the lowest surface energy, by only 1 to 3%, of 24 endings of 6 low-index faces that aren't polar, each in its smallest cell, at chemical potentials midway between those of the film's equilibria with its two neighbouring solids. In rev-vdW-DF2's tests of this slab with Cl, CO and an adatom, a finer k-mesh than the energies' moved an energy of adsorption by up to 0.006 eV (0.5%), a wider cell (where the site was the same) by 0.01 eV (1.0%), and more held layers by 0.03 eV (2.5%), where the percentages are of those energies' mean size.", "method": "Plane-wave PAW DFT in our DFT code. rev-vdW-DF2 made the structures and vibrations, from starts that learned potentials proposed, and r²SCAN+rVV10, optB88-vdW and RPBE are single points on those structures. optB88-vdW is close kin to rev-vdW-DF2, so their agreement shows little. RPBE has no dispersion, so it binds large fragments too weakly, to the slab and to each other. A star marks what is adsorbed. Energies are electronic, with no zero-point energy unless they say so. PET-MAD ran with D3 dispersion. The slab is Nb27Si60, with its lowest 45 atoms held, in a cell of 1.53 nm² by 27.5 Å, with a dipole correction. Its k-mesh is 2×2 shifted for structures and 3×3 shifted for energies, which are extrapolated from a Gaussian smearing of 0.2 eV. Each energy had a search for lower electronic states. rev-vdW-DF2's also tested for a magnet, and the other methods have spin only where it found one. In a bond or a structure the slab's atoms are marked (s) and the layer's (l), and z is from the slab's highest atom under the layer alone. Atoms count as bonded within 1.22 times the sum of their covalent radii plus 0.1 Å, and hollows of different stacking aren't told apart. Wavenumbers are with the slab held still, so by the reduced mass the stretch of a bond to one of its atoms is too low, by up to about half where that atom is much the lighter. The layer is held still too, so the stretch of a heavy atom's bond to one of its light atoms can be several times too low. The layer serves as the surface. Its atoms stay near their places in the lowest arrangement found in which all touch the slab, and none of the slab's moves by over about 1.8 Å. Each energy is taken against that layer alone. Whatever the equation names is added to the whole layer. Whether such a layer would form, or last at a process's temperature, isn't tested here. Each reactant and product is at its lowest found, in a cell of its own with the whole layer. But SiHCl3* was sought by landing the free molecule, so a lower form may lie behind a barrier. A path may pass through such a form, and the values still count from the given one.", "the_layer_alone_in_rev-vdW-DF2": {"copies_by_their_bonds": {"Si to 1 Nb and 1 Si": 9, "Si to 1 Si": 4, "Si to 2 Nb and 2 Si": 2, "Si to 1 Nb and 3 Si": 2, "Si to 1 Nb and 2 Si": 2, "Si to 2 Nb and 1 Si": 1, "Si to 2 Si": 1}, "contacts_of_bonding_length_between_copies": {"Si–Si": 29}}, "search": "The learned potential PET-MAD began 18 scans and 40 guesses with the bonds half made, and refined the lowest. DFT tried 3 of its lowest paths, and a lower one may exist. Moves between sites are taken to be faster than the step.", "known_errors": ["Against 15 barriers of small molecules on Ru, Rh, Ir and NiAl, derived from measurements (three are those of functionals that match molecular beams, one of them RPBE), the mean absolute error was 0.41 eV (46% of the mean size) in rev-vdW-DF2, 0.50 (55%) in r²SCAN+rVV10, 0.35 (39%) in optB88-vdW and 0.16 (18%) in RPBE. On average rev-vdW-DF2 put the 7 from the gas 0.56 eV (77%) too low, the 5 splittings on the surface 0.29 eV (31%) too low and the 3 recombinations 0.28 eV (22%) too high. In rev-vdW-DF2, 29 differences between them of over 0.2 eV (0.87 on average) were 58% off, and 86% had the right sign. So rev-vdW-DF2 missed our pass mark (0.2 eV and 25%, with differences under 50% off and 85% right in sign). RPBE met it. Trends between faces are barely tested. No measured case had a halogen, a precursor or a large ligand, or was on Mo or a silicide.", "That check is of clean faces. Among spectators only two values were checked, water's binding among O on Ru and CO's barrier to burning among O on Rh (with 0.44 of a layer, against the measured 0.5), and the mean absolute error was 0.18 eV (20% of the mean size) in rev-vdW-DF2, 0.33 (37%) in r²SCAN+rVV10, 0.18 (21%) in optB88-vdW and 0.27 (30%) in RPBE. These are too few for a pass.", "A lower arrangement may exist. A fragment that is no step's reactant has seldom had such a start.", "Of 161 random states and tops on covered faces, a search twice as long from another seed found one lower by over 0.1 eV for 29 (18%), by 1.12 eV at most, and only a higher one for 25. It found one for 1 of the 2 that had none.", "In 14 random cases with no spin in the narrower cells, VASP's r²SCAN+rVV10 gave the saddles' heights over their two ends within 0.008 eV of this program's on average (1.0% of their mean size), and 0.04 eV at worst."], "outcome": "The top is a saddle that was converged on DFT's forces, with a negative curvature along its mode. DFT relaxations from its two sides gave the structures before and after it. Those could stop at 0.05 eV/Å, so either may be a shelf and no true minimum.", "top_above_the_reactants_eV": {"covered": {"rev-vdW-DF2": 0.61, "r²SCAN+rVV10": 0.7, "optB88-vdW": 0.66, "RPBE": 0.72, "range": "0.11 eV, 16% of their mean size (0.09 eV without RPBE)"}}, "top_above_the_free_molecule_eV": {"covered": {"rev-vdW-DF2": 0.12, "r²SCAN+rVV10": 0.22, "optB88-vdW": 0.05, "RPBE": 1.05, "range": "1.00 eV, 278% of their mean size (0.17 eV without RPBE)", "signs": "agree"}, "clean": {"rev-vdW-DF2": -0.26, "r²SCAN+rVV10": -0.26, "optB88-vdW": -0.3, "RPBE": 0.64}}, "rise_of_the_top_from_the_clean_face_eV": {"rev-vdW-DF2": 0.38, "r²SCAN+rVV10": 0.48, "optB88-vdW": 0.35, "RPBE": 0.41, "range": "0.13 eV, 32% of their mean size (0.13 eV without RPBE)", "signs": "agree"}, "rates": {"about": "By transition-state theory, at kT/h over the highest in free energy of the top and the two sides, with no tunnelling, diffusion or count of equivalent paths. Where two fragments meet, a constant is per site, and is to be multiplied by both coverages. The adsorbate's atoms vibrate harmonically on a rigid slab, with imaginary modes and those under 50 cm⁻¹ raised to that, which understates the entropy of what is loosely bound. They leave out the layer's own vibrations and the entropy of its arrangements. The products apart have no energy here, so no rise to them is counted.", "°C": [200, 300, 400], "forward": {"rev-vdW-DF2_zero_point_change_to_the_top_eV": -0.09, "rev-vdW-DF2_prefactor_over_the_top_at_300_°C_per_s": "8.7e+11", "log10_rate_constant_per_s": {"rev-vdW-DF2": [6.3, 7.3, 8.1], "r²SCAN+rVV10": [5.3, 6.5, 7.4], "optB88-vdW": [5.8, 6.9, 7.7], "RPBE": [5.2, 6.4, 7.2], "range": [1.1, 0.9, 0.9], "range_without_RPBE": [1.0, 0.8, 0.7]}}, "from_the_gas": {"about": "Of an ideal gas that is trapped at every collision, and then either leaves or takes this step, on 15 sites a nm².", "collisions_per_site_and_s_at_10_Pa": [6900.0, 6300.0, 5800.0], "log10_chance_per_collision": {"rev-vdW-DF2": [-5.0, -4.7, -4.4], "r²SCAN+rVV10": [-6.0, -5.6, -5.2], "optB88-vdW": [-4.3, -4.1, -3.9], "RPBE": [-14.9, -12.9, -11.4], "range": [10.6, 8.8, 7.5], "range_without_RPBE": [1.7, 1.5, 1.3]}}}, "in_rev-vdW-DF2": {"apart": {"SiHCl3*": "no bond to the slab", "H*": "H to 1 Si"}, "along_the_path": {"before": {"eV_against_the_top_on_the_structures_mesh": -0.61, "parting_Si2–H3_Å": 1.48, "bonded": "no bond to the slab"}, "top": {"eV_against_the_top_on_the_structures_mesh": 0.0, "parting_Si2–H3_Å": 1.66, "bonded": "Si to 1 Si; H to 1 Si"}, "after": {"eV_against_the_top_on_the_structures_mesh": -0.72, "parting_Si2–H3_Å": 3.95, "bonded": "Si to 1 Si; H to 1 Si"}}, "at_the_top": {"bonds_to_the_slab_Å": {"Si2–Si(l)": [2.79], "H3–Si(l)": [1.79]}, "own_bonds_Å": {"Cl1–Si2": 2.11, "Si2–H3": 1.66, "Si2–Cl4": 2.08, "Si2–Cl5": 2.1}, "bader_charge_e": -0.43, "bader_charges_e": {"Cl1": -0.73, "Si2": 2.24, "H3": -0.49, "Cl4": -0.73, "Cl5": -0.72}, "work_function_eV": {"the_layer_alone": 4.68, "with_it": 5.16}, "wavenumbers_cm-1": "104i 19 31 46 77 108 146 170 234 352 472 516 564 804 1137", "structure_Å": "Cl1 0.00 0.00 4.30; Si2 1.94 -0.60 3.73; H3 1.33 -1.16 2.28; Cl4 2.33 -2.39 4.72; Cl5 3.07 0.92 4.64; Si(l) 3.98 -0.76 1.83; Si(l) 0.41 -2.07 1.05"}}, "notes": ["SiHCl3* is taken as it lands from the gas, with no full bond from its Si to the slab. A form with one may be much lower, and may be the one in which it lands on another face.", "On the clean face, the saddle's mode hardly changes the reacting Si–H distance, so it's mainly another motion, such as a turn, a slide or an approach to the slab.", "In RPBE the reactant lies above the free molecule at this structure, so barriers and rates from that state mean little there."], "notes_on_the_results": {"doubts": ["The top moves an atom of the slab or the layer by 0.88 Å, so it doesn't simply lie on the face as that was cut."]}, "run_times": ["a search for a fragment's layers with the learned potential PET-MAD (120 atoms): 4,608 s on 16 vCPUs (AMD EPYC).", "anneals by molecular dynamics, and relaxations with a learned potential, and not DFT (108 atoms): 109 s on one shared H100.", "relaxations with a learned potential, and not DFT (108 atoms): 1 s on one shared H100.", "rev-vdW-DF2 relaxation of a slab in our DFT code, 5 runs (108 atoms): 69 to 200 s each on 16 vCPUs (AMD EPYC, Intel Xeon).", "rev-vdW-DF2 single point on a slab in our DFT code, with a search for lower electronic states, 4 runs (108 to 113 atoms): 25 to 252 s each on 16 vCPUs (AMD EPYC).", "a search for a fragment's poses with the learned potential PET-MAD (113 atoms): 669 s on 16 vCPUs (Intel Xeon).", "a search for a step's saddles with the learned potential PET-MAD (113 atoms): 1,834 s on 16 vCPUs (AMD EPYC).", "rev-vdW-DF2 search for a saddle and its ends in our DFT code, with the learned potential PET-MAD choosing the steps (113 atoms): 1,332 s on 16 vCPUs (AMD EPYC).", "r²SCAN+rVV10 single point on a slab in our DFT code, with a search for lower electronic states, 2 runs (108 to 113 atoms): 230 to 526 s each on 16 vCPUs (Intel Xeon).", "optB88-vdW single point on a slab in our DFT code, with a search for lower electronic states, 2 runs (108 to 113 atoms): 140 to 167 s each on 16 vCPUs (Intel Xeon).", "RPBE single point on a slab in our DFT code, with a search for lower electronic states, 2 runs (108 to 113 atoms): 70 to 109 s each on 16 vCPUs (Intel Xeon).", "rev-vdW-DF2 force constants of an adsorbate by finite differences in our DFT code (113 atoms): 1,425 s on 16 vCPUs (Intel Xeon)."]}